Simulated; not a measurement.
{"formula": "Sr2Mg3Al", "space_group": "R-3m", "property": "Bader charges", "method": {"name": "r²SCAN, with Bader's analysis of the density", "program": "our DFT code", "known_error": "In our tests on over 100 crystals, our DFT code's and VASP's mean charges of an element differed by 0.01 e in the median, and by about 0.3 e at most, in perchlorates, where our DFT code's match a calculation with all the electrons."}, "notes": ["A Bader charge is not an oxidation state: in a salt it's usually smaller, and in an alloy it also counts how the atoms share the space.", "Our own script averages the atoms' charges, and gives any maximum of the density on a bond between two like atoms of a non-metal or metalloid to those atoms.", "Electrons between the atoms, as in an electride, count as an atom's unless the density has a maximum there."], "caution": "The crystal's structure or ground state is in some doubt; see the notes after the results.", "structure": {"cell": {"a": 6.249, "c": 15.469}, "sites": [["Sr", "6c", 0, 0, 0.3726], ["Mg", "9d", 0.5, 0, 0.5], ["Al", "3a", 0, 0, 0]], "relaxed_in": "r²SCAN", "starting_structure": "a calculated one from the Alexandria database"}, "values": {"mean_charges_e": {"Sr": 1.19, "Mg": -0.02, "Al": -2.31}, "mean_basin_volumes_Å3": {"Sr": 23.3, "Mg": 25.8, "Al": 50.3}}, "ground_state": {"method": "r²SCAN", "program": "our DFT code", "energy_above_hull_meV_per_atom": 30, "magnetic_order": "none"}, "notes_on_the_results": {"notes": ["The remaining notes are on the crystal's structure and ground state.", "Another structure of this formula, one from the Materials Project in space group P6_3/mmc, lies 9 meV per atom below the crystal."]}, "run_times": {"this_property": ["Our DFT code, r²SCAN single point with Bader charges (6 atoms, 8×8×8 k-mesh): 11 s on 4 vCPUs (AMD EPYC)."]}}